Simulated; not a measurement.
{"formula": "VW2MnB4", "space_group": "Pmm2", "property": "plasma frequency and Fermi velocity", "method": {"name": "r²SCAN", "program": "The DFT code and BoltzTraP2 26.3.1", "known_error": "In our tests on 28 metals, its plasma frequencies missed the measured ones by 13% in the median and were mostly too high, most of all in the magnets Fe and FeSn, at 1.7 and 2.6 times the measured."}, "notes": ["BoltzTraP2 interpolated the bands from 448 irreducible k-points. The sums over the Fermi surface are at 300 K, without spin–orbit coupling. The plasma frequency is Drude's, unscreened. All electrons are taken to have one mean free path λ, which isn't calculated. Correlations that make electrons heavier are left out.", "These are the figures of the magnetic order that is given, and can change much with that order.", "The remaining notes are on the crystal's structure and ground state.", "r²SCAN can give a metal moments that are too large, or that the real one lacks, and can choose the wrong order."], "structure": {"cell": {"a": 3.025, "b": 3.112, "c": 8.174}, "sites": [["V", "1a", 0, 0, 0], ["W", "1b", 0, 0.5, 0.4871], ["W", "1d", 0.5, 0.5, 0.7913], ["Mn", "1c", 0.5, 0, 0.2735], ["B", "1a", 0, 0, 0.7023], ["B", "1b", 0, 0.5, 0.2031], ["B", "1c", 0.5, 0, 0.5721], ["B", "1d", 0.5, 0.5, 0.0794]], "relaxed_in": "r²SCAN", "starting_structure": "a calculated one, made by putting other elements into a structure from the Materials Project or the Crystallography Open Database and relaxing it with the learned potential PET-OMat"}, "values": {"plasma_frequency_eV": 4.25, "rms_fermi_velocity_1e5_m_per_s": 4.49, "resistivity_times_mean_free_path_1e-16_ohm_m2": 13.3, "lowest_plasma_frequency_eV": 3.8, "highest_plasma_frequency_eV": 4.6, "resistivity_times_mean_free_path_along_best_axis_1e-16_ohm_m2": 10.9, "resistivity_times_mean_free_path_along_worst_axis_1e-16_ohm_m2": 16.3, "spin_polarisation_of_current_percent": -12}, "ground_state": {"method": "r²SCAN", "program": "dft", "energy_above_hull_meV_per_atom": 18, "magnetic_order": "ferromagnetic"}, "notes_on_the_results": {"notes": ["The plasma frequency is 4.60 eV along a, 4.31 along c and 3.80 along b, with a root mean square of 4.25.", "The resistivity times λ is 10.9 × 10⁻¹⁶ Ω m² along a, 13.9 along c and 16.3 along b, with a harmonic mean of 13.3.", "The mean plasma frequency is 2.82 eV for the majority spin and 3.17 eV for the minority spin, which add in squares. In these sums the two spins have 0.18 and 0.15 states per eV and atom, with root-mean-square velocities of 4.03 and 4.98 × 10⁵ m/s. With one relaxation time, the current's spin polarisation is 12%, in favour of the minority spin."]}, "run_times": {"this_property": ["r²SCAN single point with band energies, 3 runs (8 atoms, 1,152 k-points, spin-polarised): from 17 s (bands at 168 k-points) to 27 s (bands at 320 k-points) on 16 vCPUs (AMD EPYC), summing to 68 s.", "BoltzTraP2, band interpolation and Boltzmann transport, 2 runs (8 atoms, 11 bands): 9 s (448 irreducible k-points) and 10 s (168 irreducible k-points) on 4 vCPUs (AMD EPYC).", "Together these used 19 vCPU-minutes."]}}